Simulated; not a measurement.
{"formula": "NbRuRhGa", "space_group": "I-4m2", "property": "electric field gradients and quadrupole couplings", "method": {"name": "r²SCAN", "program": "dft", "known_error": "In our tests on 74 crystals, 83 quadrupole couplings of various elements lay typically 10% from the measured ones, and within 25% four times in five, though small ones can be far off."}, "notes": ["The gradients are for atoms at rest. Vzz is the tensor's principal value of largest size. A coupling is the size of eQVzz/h, for the isotope's tabulated quadrupole moment Q (Stone, IAEA, INDC(NDS)-0833, 2021)."], "caution": "Some of these results are doubtful; see the notes after them.", "structure": {"cell": {"a": 4.145, "c": 6.853}, "sites": [["Nb", "2a", 0, 0, 0], ["Ru", "2c", 0, 0.5, 0.25], ["Rh", "2d", 0, 0.5, 0.75], ["Ga", "2b", 0, 0, 0.5]], "relaxed_in": "r²SCAN", "starting_structure": "a calculated one from the Alexandria database"}, "values": {"sites": {"Nb": {"Vzz_1e21_V_per_m2": -0.38, "asymmetry": 0.0, "isotope": "93Nb", "quadrupole_coupling_size_MHz": 2.97, "highest_NQR_line_MHz": 0.495}, "Ru": {"Vzz_1e21_V_per_m2": 2.7, "asymmetry": 0.0, "isotope": "101Ru", "quadrupole_coupling_size_MHz": 30.0, "highest_NQR_line_MHz": 9.0}, "Rh": {"Vzz_1e21_V_per_m2": 2.11, "asymmetry": 0.0}, "Ga": {"Vzz_1e21_V_per_m2": 1.1, "asymmetry": 0.0, "Vzz_axis": "along c", "isotope": "69Ga", "quadrupole_coupling_size_MHz": 4.54, "highest_NQR_line_MHz": 2.27}}}, "ground_state": {"method": "r²SCAN", "program": "dft", "energy_above_hull_meV_per_atom": 55, "magnetic_order": "none"}, "notes_on_the_results": {"notes": ["By Löwdin's projections, Ga's p orbital along the axis of Vzz holds 0.81 electrons, and the two across it 0.82 each on average. These counts move charge from anions to cations, so they compare only between sites with like neighbours, and to about 0.03 electron. In our tests an imbalance of under 0.2 electron followed the gradient poorly.", "At Nb, Ru and Rh, a coarser mesh of k-points may change the gradient by up to a quarter, or by 0.04 × 10²¹ V/m² where it is small."]}, "run_times": {"this_property": ["r²SCAN single point with electric field gradients (4 atoms, 18,000 k-points): 28 s on 16 vCPUs (AMD EPYC).", "r²SCAN single point with electric field gradients (4 atoms, 6,400 k-points): 40 s on 4 vCPUs (AMD EPYC).", "r²SCAN single point (4 atoms, 3,888 k-points): 39 s on 4 vCPUs (AMD EPYC).", "Together these used 13 vCPU-minutes."]}}